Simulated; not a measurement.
{"material": "amorphous Tm₀.₉Nb₀.₁O₁.₆ on Ge", "family": "amorphous insulators on silicon, germanium and other cubic channels", "design": {"channel": "Ge", "host": "Tm", "guest": "Nb", "share": 0.1, "nitrogen": 0}, "what": "one periodic stack of amorphous Tm₀.₉Nb₀.₁O₁.₆ and Ge(001), with two interfaces", "formula": "Nb5Tm41Ge88O90", "method": "A stack is periodic, with two abrupt interfaces on Ge(001), and has no native oxide, interlayer, hydrogen or fixed charge. The insulator has just enough extra anions to take the electrons of the faces' cut bonds. The insulator was melted and quenched between the faces by the learned potential PET-MAD, with every mass set to 25 u, under restraints that keep the channel whole, its back bonds free of anions, the anions apart and the film unpolarised. Then r²SCAN relaxed it for up to about eight steps at one k-point, with the channel's inner planes held, and lined up the two sides by the potentials at their atoms. The insulator's edges are medians over 6 cells of the glass alone, which PET-MAD quenched and r²SCAN relaxed. They are from PBE0 with 1/ε∞ of exact exchange, in one snapshot of PET-MAD's zero-point and 300 K vibrations. The channel's edges are HSE06's at r²SCAN's lattice, with the valence edge raised as spin–orbit coupling raises r²SCAN's. The code is our DFT code, but for the channel's lattice and spin–orbit shift and the glass's ε∞, which are VASP's.", "check_against_measurements": {"summary": "This method failed its check, against internal photoemission from one group on 12 channels and photoemission from seven groups on silicon. Between channels, a change in the insulator's conduction edge over the channel's valence edge was 0.68 eV off (root mean square), where 0.5 was allowed and predicting no change gives 0.70. A change of insulator was 0.69 eV off for electrons, against 0.64, and 0.87 for holes, against 0.92. Without silica, both were about twice as far off as predicting no change. Against internal photoemission, the conduction edges of insulators other than silica lay 0.5 eV too low on silicon, on average, and 0.5 eV too high on germanium. Barriers for holes were 0.7 eV too high on average, and Al₂O₃'s and HfO₂'s on silicon 0.9 to 2.3 eV too high. Nine of the alloy channels weren't compared, SiGe among them. The channel's gap, which the barrier for electrons subtracts, is unchecked, as are the density, the permittivity and the bonds.", "properties": {}}, "known_limit": "Where our DFT code holds a lanthanide's 4f shell in the core, it uses pslibrary's PAW files with an added f projector. That projector was set by agreement with VASP, so a repeat in VASP isn't wholly independent.", "caveats": ["The potential feels no long-range field, and it sets where the ions near the interface end up, and so the interface's dipole. Melting eight pairs again in r²SCAN moved their mean barriers by up to 0.7 eV, and the standard errors leave that out.", "A stack has a gap if r²SCAN gives it over 0.3 eV at its one k-point. The others are averaged in, and the mean is unsound if they are the majority.", "The learned potential treated Tm as Lu. DFT has Tm with its 4f shell in the core, so the edges leave out any 4f levels.", "By our own rule, a cell is partly crystallised if its cations' strongest Bragg peak is over half a perfect crystal's. Glassy ones have 0.15 to 0.4 of it, and some lie between.", "The hybrid's gaps of these glasses can miss those of real films by about 2 eV either way. Silica's is 9.9 eV against a measured 8.9 (Afanas'ev and Stesmans, 2000)."], "this_stack": {"electron_barrier_ev": 2.318, "hole_barrier_ev": 2.694, "r2scan_gap_at_one_k_point_ev": 1.007}, "mean_of_all_stacks": {"electron_barrier_ev": 2.517, "hole_barrier_ev": 2.496, "percent_with_a_gap": 90.0}, "partly_crystallised": false, "strongest_bragg_peak_of_the_cations": 0.207, "mean_atom_of_the_channel_faces": {"bonds_to_insulator_anions": 2.062, "bonds_to_insulator_cations": 0.0, "bonds_along_the_face": 0.0, "share_with_under_four_bonds": 0.0}, "largest_force_left_ev_angstrom": 0.103, "quench_ps": 13.8, "structure_from_learned_potential": {"lattice_angstrom": [[11.361, 0.0, 0.0], [0.0, 11.361, 0.0], [0.0, 0.0, 30.761]], "sites_fractional": [["Ge", 0.0157, 0.009, 0.4572], ["Ge", 0.2265, 0.2347, 0.4634], ["Ge", 0.9949, 0.476, 0.4674], ["Ge", 0.2808, 0.7639, 0.4642], ["Ge", 0.4894, 0.98, 0.464], ["Ge", 0.759, 0.2803, 0.4604], ["Ge", 0.5282, 0.5307, 0.4551], ["Ge", 0.7564, 0.7377, 0.4533], ["Ge", 0.1282, 0.3764, 0.4159], ["Ge", 0.3795, 0.1265, 0.4201], ["Ge", 0.1356, 0.8688, 0.4168], ["Ge", 0.3811, 0.6346, 0.4127], ["Ge", 0.6306, 0.3838, 0.4112], ["Ge", 0.8697, 0.1284, 0.4173], ["Ge", 0.6295, 0.8791, 0.4148], ["Ge", 0.8946, 0.6159, 0.4151], ["Ge", 0.9995, 0.2511, 0.3704], ["Ge", 0.2544, 0.0029, 0.3711], ["Ge", 0.0067, 0.7514, 0.3701], ["Ge", 0.2523, 0.5035, 0.3705], ["Ge", 0.5001, 0.2513, 0.3711], ["Ge", 0.751, 0.0048, 0.3696], ["Ge", 0.5057, 0.7558, 0.3677], ["Ge", 0.7579, 0.5057, 0.3677], ["Ge", 0.125, 0.125, 0.3232], ["Ge", 0.375, 0.375, 0.3232], ["Ge", 0.125, 0.625, 0.3232], ["Ge", 0.375, 0.875, 0.3232], ["Ge", 0.625, 0.125, 0.3232], ["Ge", 0.875, 0.375, 0.3232], ["Ge", 0.625, 0.625, 0.3232], ["Ge", 0.875, 0.875, 0.3232], ["Ge", 0.0, 0.0, 0.277], ["Ge", 0.25, 0.25, 0.277], ["Ge", 0.0, 0.5, 0.277], ["Ge", 0.25, 0.75, 0.277], ["Ge", 0.5, 0.0, 0.277], ["Ge", 0.75, 0.25, 0.277], ["Ge", 0.5, 0.5, 0.277], ["Ge", 0.75, 0.75, 0.277], ["Ge", 0.125, 0.375, 0.2308], ["Ge", 0.375, 0.125, 0.2308], ["Ge", 0.125, 0.875, 0.2308], ["Ge", 0.375, 0.625, 0.2308], ["Ge", 0.625, 0.375, 0.2308], ["Ge", 0.875, 0.125, 0.2308], ["Ge", 0.625, 0.875, 0.2308], ["Ge", 0.875, 0.625, 0.2308], ["Ge", 0.0, 0.25, 0.1847], ["Ge", 0.25, 0.0, 0.1847], ["Ge", 0.0, 0.75, 0.1847], ["Ge", 0.25, 0.5, 0.1847], ["Ge", 0.5, 0.25, 0.1847], ["Ge", 0.75, 0.0, 0.1847], ["Ge", 0.5, 0.75, 0.1847], ["Ge", 0.75, 0.5, 0.1847], ["Ge", 0.125, 0.125, 0.1385], ["Ge", 0.375, 0.375, 0.1385], ["Ge", 0.125, 0.625, 0.1385], ["Ge", 0.375, 0.875, 0.1385], ["Ge", 0.625, 0.125, 0.1385], ["Ge", 0.875, 0.375, 0.1385], ["Ge", 0.625, 0.625, 0.1385], ["Ge", 0.875, 0.875, 0.1385], ["Ge", 0.0066, 0.9937, 0.0889], ["Ge", 0.2547, 0.2463, 0.0893], ["Ge", 0.0039, 0.4989, 0.0913], ["Ge", 0.2498, 0.7482, 0.0899], ["Ge", 0.4949, 0.003, 0.0925], ["Ge", 0.7565, 0.2449, 0.0936], ["Ge", 0.5025, 0.4972, 0.0899], ["Ge", 0.7585, 0.7415, 0.0908], ["Ge", 0.1243, 0.3712, 0.0445], ["Ge", 0.3766, 0.121, 0.0401], ["Ge", 0.1385, 0.877, 0.0381], ["Ge", 0.3662, 0.6123, 0.043], ["Ge", 0.6463, 0.3775, 0.0473], ["Ge", 0.8746, 0.119, 0.0457], ["Ge", 0.6211, 0.8677, 0.0523], ["Ge", 0.8919, 0.624, 0.0413], ["Ge", 0.9787, 0.2641, 0.0008], ["Ge", 0.2803, 0.9798, 0.9813], ["Ge", 0.0405, 0.7216, 0.9913], ["Ge", 0.2324, 0.4922, 0.9902], ["Ge", 0.5426, 0.2335, 0.0033], ["Ge", 0.7301, 0.9972, 0.0049], ["Ge", 0.4855, 0.7588, 0.0041], ["Ge", 0.7838, 0.4814, 0.9956], ["O", 0.8776, 0.5788, 0.8539], ["O", 0.2915, 0.8358, 0.7114], ["O", 0.3753, 0.5996, 0.8868], ["O", 0.7021, 0.2855, 0.7127], ["Tm", 0.3719, 0.2568, 0.9194], ["O", 0.5535, 0.1866, 0.5846], ["Tm", 0.6381, 0.2021, 0.651], ["O", 0.0177, 0.0014, 0.8931], ["O", 0.6002, 0.7822, 0.6896], ["O", 0.0439, 0.3568, 0.8736], ["Tm", 0.4858, 0.568, 0.8291], ["O", 0.9979, 0.0425, 0.6058], ["O", 0.6254, 0.6108, 0.8717], ["O", 0.2603, 0.6826, 0.5111], ["Tm", 0.4062, 0.4562, 0.6422], ["Tm", 0.5189, 0.327, 0.7278], ["Tm", 0.0141, 0.6811, 0.8165], ["O", 0.6856, 0.6531, 0.7611], ["Tm", 0.2899, 0.8361, 0.7858], ["O", 0.0412, 0.489, 0.5213], ["O", 0.1417, 0.61, 0.9693], ["O", 0.8135, 0.3207, 0.8648], ["Nb", 0.7639, 0.7717, 0.7297], ["O", 0.0725, 0.5025, 0.8107], ["O", 0.4721, 0.8907, 0.8814], ["Tm", 0.6899, 0.8777, 0.6341], ["O", 0.5076, 0.7589, 0.5524], ["Tm", 0.5709, 0.8826, 0.8173], ["O", 0.3102, 0.4768, 0.8165], ["O", 0.3477, 0.5707, 0.6984], ["O", 0.515, 0.3293, 0.9579], ["O", 0.7189, 0.3378, 0.6099], ["Tm", 0.5105, 0.6393, 0.7265], ["O", 0.0339, 0.8031, 0.602], ["O", 0.9941, 0.9725, 0.5122], ["O", 0.2937, 0.2145, 0.8575], ["O", 0.6372, 0.641, 0.4708], ["Tm", 0.9316, 0.6802, 0.6411], ["O", 0.1624, 0.6941, 0.77], ["O", 0.7415, 0.9052, 0.9593], ["O", 0.2715, 0.5658, 0.6051], ["Tm", 0.5445, 0.5141, 0.9236], ["Tm", 0.2301, 0.2411, 0.7013], ["O", 0.3135, 0.8331, 0.6161], ["O", 0.1009, 0.9331, 0.7783], ["Tm", 0.6148, 0.9894, 0.9172], ["O", 0.3709, 0.8861, 0.4839], ["O", 0.8665, 0.4062, 0.7811], ["O", 0.4605, 0.2818, 0.6614], ["O", 0.5454, 0.0148, 0.5153], ["Nb", 0.934, 0.0638, 0.6639], ["O", 0.4103, 0.881, 0.9752], ["Tm", 0.0691, 0.8092, 0.7241], ["O", 0.6233, 0.1054, 0.9803], ["O", 0.2017, 0.862, 0.942], ["O", 0.0634, 0.9696, 0.6846], ["O", 0.7543, 0.9417, 0.5722], ["Tm", 0.4206, 0.92, 0.5658], ["Tm", 0.9513, 0.198, 0.8972], ["O", 0.7262, 0.5494, 0.9482], ["O", 0.9137, 0.7571, 0.7593], ["O", 0.0477, 0.3125, 0.583], ["O", 0.2211, 0.2761, 0.518], ["Tm", 0.2057, 0.504, 0.7576], ["Tm", 0.7788, 0.6945, 0.8976], ["Tm", 0.9106, 0.86, 0.5557], ["Tm", 0.7098, 0.5207, 0.6322], ["Nb", 0.9216, 0.4258, 0.8377], ["O", 0.5053, 0.6861, 0.9536], ["O", 0.7703, 0.0598, 0.6502], ["O", 0.6612, 0.2596, 0.5043], ["Nb", 0.0196, 0.0751, 0.7721], ["O", 0.0864, 0.6699, 0.6794], ["O", 0.2959, 0.0809, 0.6628], ["O", 0.8704, 0.1905, 0.5421], ["O", 0.3377, 0.3226, 0.7468], ["O", 0.8767, 0.3658, 0.9743], ["Tm", 0.3635, 0.1942, 0.6066], ["O", 0.2571, 0.0542, 0.5729], ["O", 0.2693, 0.4204, 0.9395], ["O", 0.9775, 0.7662, 0.9408], ["O", 0.685, 0.0515, 0.8196], ["O", 0.5086, 0.1331, 0.8886], ["O", 0.5015, 0.3806, 0.8683], ["Tm", 0.4305, 0.958, 0.6831], ["Tm", 0.6945, 0.1069, 0.5483], ["Tm", 0.7383, 0.4744, 0.7394], ["O", 0.8879, 0.0682, 0.7334], ["O", 0.7615, 0.7102, 0.604], ["O", 0.949, 0.12, 0.8235], ["Tm", 0.6722, 0.6708, 0.5448], ["O", 0.8047, 0.5964, 0.6906], ["Tm", 0.8391, 0.9751, 0.8547], ["O", 0.0376, 0.1929, 0.9564], ["O", 0.9382, 0.8115, 0.8584], ["O", 0.5556, 0.0856, 0.7059], ["O", 0.1304, 0.1755, 0.7551], ["Tm", 0.649, 0.2211, 0.8552], ["O", 0.917, 0.4977, 0.6188], ["O", 0.2272, 0.8812, 0.8569], ["O", 0.9841, 0.2138, 0.6692], ["O", 0.7014, 0.8552, 0.8711], ["O", 0.5654, 0.236, 0.7893], ["O", 0.5362, 0.5402, 0.5981], ["O", 0.5222, 0.9643, 0.6218], ["Tm", 0.1692, 0.9529, 0.6229], ["O", 0.8475, 0.8357, 0.6775], ["Tm", 0.0528, 0.1465, 0.5479], ["O", 0.1305, 0.6823, 0.8729], ["Tm", 0.2573, 0.6939, 0.6582], ["O", 0.7274, 0.4974, 0.5496], ["Tm", 0.3951, 0.3079, 0.8143], ["O", 0.871, 0.3792, 0.4808], ["O", 0.5802, 0.4898, 0.6852], ["O", 0.4523, 0.7287, 0.7899], ["Tm", 0.5736, 0.3736, 0.5566], ["Tm", 0.3469, 0.0323, 0.8635], ["O", 0.6971, 0.8997, 0.7582], ["O", 0.7713, 0.1031, 0.8977], ["O", 0.5429, 0.4781, 0.7697], ["O", 0.2293, 0.3275, 0.6352], ["Nb", 0.0823, 0.8505, 0.8957], ["Tm", 0.3597, 0.7701, 0.9127], ["O", 0.1229, 0.4006, 0.7105], ["Tm", 0.1962, 0.4127, 0.5641], ["Tm", 0.689, 0.1086, 0.7526], ["Tm", 0.0405, 0.3829, 0.6507], ["O", 0.3861, 0.368, 0.5754], ["O", 0.4107, 0.9768, 0.8], ["O", 0.3072, 0.079, 0.9372], ["O", 0.481, 0.4972, 0.508], ["Tm", 0.1999, 0.5063, 0.874], ["O", 0.8107, 0.761, 0.5068], ["Tm", 0.8753, 0.3808, 0.5594], ["Tm", 0.3927, 0.6169, 0.5545], ["O", 0.1075, 0.1314, 0.473]]}, "structure_after_r2scan": {"lattice_angstrom": [[11.361, 0.0, 0.0], [0.0, 11.361, 0.0], [0.0, 0.0, 30.761]], "sites_fractional": [["Ge", 0.0094, 0.0113, 0.4569], ["Ge", 0.2188, 0.2356, 0.4652], ["Ge", 0.9858, 0.4769, 0.4671], ["Ge", 0.273, 0.7657, 0.4642], ["Ge", 0.4801, 0.9786, 0.4635], ["Ge", 0.7516, 0.2818, 0.4607], ["Ge", 0.5222, 0.5324, 0.4545], ["Ge", 0.7463, 0.739, 0.4531], ["Ge", 0.1229, 0.3763, 0.4169], ["Ge", 0.3735, 0.1286, 0.4214], ["Ge", 0.1293, 0.8711, 0.4171], ["Ge", 0.3748, 0.6357, 0.4131], ["Ge", 0.6257, 0.3848, 0.4113], ["Ge", 0.8627, 0.1284, 0.4181], ["Ge", 0.6225, 0.8796, 0.4147], ["Ge", 0.8877, 0.6197, 0.416], ["Ge", 0.9967, 0.2493, 0.3705], ["Ge", 0.2524, 0.0024, 0.3711], ["Ge", 0.0041, 0.7505, 0.3695], ["Ge", 0.2492, 0.5016, 0.3701], ["Ge", 0.4973, 0.2501, 0.3707], ["Ge", 0.748, 0.0031, 0.3692], ["Ge", 0.5026, 0.7531, 0.3673], ["Ge", 0.756, 0.5049, 0.3676], ["Ge", 0.125, 0.125, 0.3232], ["Ge", 0.375, 0.375, 0.3232], ["Ge", 0.125, 0.625, 0.3232], ["Ge", 0.375, 0.875, 0.3232], ["Ge", 0.625, 0.125, 0.3232], ["Ge", 0.875, 0.375, 0.3232], ["Ge", 0.625, 0.625, 0.3232], ["Ge", 0.875, 0.875, 0.3232], ["Ge", 0.0, 0.0, 0.277], ["Ge", 0.25, 0.25, 0.277], ["Ge", 0.0, 0.5, 0.277], ["Ge", 0.25, 0.75, 0.277], ["Ge", 0.5, 0.0, 0.277], ["Ge", 0.75, 0.25, 0.277], ["Ge", 0.5, 0.5, 0.277], ["Ge", 0.75, 0.75, 0.277], ["Ge", 0.125, 0.375, 0.2308], ["Ge", 0.375, 0.125, 0.2308], ["Ge", 0.125, 0.875, 0.2308], ["Ge", 0.375, 0.625, 0.2308], ["Ge", 0.625, 0.375, 0.2308], ["Ge", 0.875, 0.125, 0.2308], ["Ge", 0.625, 0.875, 0.2308], ["Ge", 0.875, 0.625, 0.2308], ["Ge", 0.0, 0.25, 0.1847], ["Ge", 0.25, 0.0, 0.1847], ["Ge", 0.0, 0.75, 0.1847], ["Ge", 0.25, 0.5, 0.1847], ["Ge", 0.5, 0.25, 0.1847], ["Ge", 0.75, 0.0, 0.1847], ["Ge", 0.5, 0.75, 0.1847], ["Ge", 0.75, 0.5, 0.1847], ["Ge", 0.125, 0.125, 0.1385], ["Ge", 0.375, 0.375, 0.1385], ["Ge", 0.125, 0.625, 0.1385], ["Ge", 0.375, 0.875, 0.1385], ["Ge", 0.625, 0.125, 0.1385], ["Ge", 0.875, 0.375, 0.1385], ["Ge", 0.625, 0.625, 0.1385], ["Ge", 0.875, 0.875, 0.1385], ["Ge", 0.0043, 0.995, 0.0902], ["Ge", 0.2539, 0.2455, 0.0905], ["Ge", 0.0021, 0.5, 0.0923], ["Ge", 0.2481, 0.7487, 0.0908], ["Ge", 0.4934, 0.0032, 0.093], ["Ge", 0.755, 0.2458, 0.0945], ["Ge", 0.5012, 0.4977, 0.0914], ["Ge", 0.7562, 0.7436, 0.0923], ["Ge", 0.1217, 0.3696, 0.0467], ["Ge", 0.3712, 0.1186, 0.0405], ["Ge", 0.1328, 0.8763, 0.0398], ["Ge", 0.3649, 0.612, 0.0447], ["Ge", 0.6408, 0.3766, 0.049], ["Ge", 0.8726, 0.1198, 0.0466], ["Ge", 0.6188, 0.8674, 0.053], ["Ge", 0.8854, 0.6243, 0.0433], ["Ge", 0.9757, 0.2656, 0.0029], ["Ge", 0.2717, 0.9739, 0.9828], ["Ge", 0.0341, 0.7212, 0.9948], ["Ge", 0.228, 0.4927, 0.9939], ["Ge", 0.5366, 0.2323, 0.0063], ["Ge", 0.726, 0.9989, 0.0071], ["Ge", 0.4813, 0.7586, 0.0061], ["Ge", 0.7766, 0.4818, 0.999], ["O", 0.8687, 0.5748, 0.8573], ["O", 0.3334, 0.8124, 0.7153], ["O", 0.3688, 0.5923, 0.8907], ["O", 0.6855, 0.2837, 0.7127], ["Tm", 0.3668, 0.2532, 0.9216], ["O", 0.5348, 0.1903, 0.5833], ["Tm", 0.6197, 0.1982, 0.6503], ["O", 0.0063, 0.9981, 0.8971], ["O", 0.5998, 0.7728, 0.6885], ["O", 0.0336, 0.3568, 0.8758], ["Tm", 0.4773, 0.564, 0.8307], ["O", 0.9834, 0.0474, 0.6062], ["O", 0.6168, 0.6047, 0.8749], ["O", 0.2494, 0.6842, 0.5109], ["Tm", 0.3954, 0.46, 0.6427], ["Tm", 0.5027, 0.3268, 0.7279], ["Tm", 0.0049, 0.6783, 0.8189], ["O", 0.6654, 0.6495, 0.7626], ["Tm", 0.2803, 0.8323, 0.7844], ["O", 0.0299, 0.4901, 0.5215], ["O", 0.1357, 0.6099, 0.9749], ["O", 0.805, 0.3169, 0.8669], ["Nb", 0.743, 0.7659, 0.7303], ["O", 0.0605, 0.4992, 0.8116], ["O", 0.4611, 0.8881, 0.8845], ["Tm", 0.684, 0.8803, 0.6349], ["O", 0.4917, 0.759, 0.5543], ["Tm", 0.5588, 0.8805, 0.8191], ["O", 0.2989, 0.4763, 0.8185], ["O", 0.3298, 0.564, 0.7002], ["O", 0.5079, 0.328, 0.9614], ["O", 0.704, 0.3372, 0.6104], ["Tm", 0.4875, 0.6485, 0.7274], ["O", 0.0238, 0.8054, 0.6014], ["O", 0.9843, 0.974, 0.5118], ["O", 0.2843, 0.213, 0.8608], ["O", 0.6286, 0.6426, 0.4716], ["Tm", 0.9222, 0.6803, 0.6402], ["O", 0.1445, 0.6978, 0.7693], ["O", 0.7363, 0.9062, 0.9621], ["O", 0.259, 0.5727, 0.6069], ["Tm", 0.5326, 0.5095, 0.9259], ["Tm", 0.2194, 0.2428, 0.7004], ["O", 0.3072, 0.8446, 0.6221], ["O", 0.0923, 0.9342, 0.777], ["Tm", 0.6065, 0.9859, 0.9195], ["O", 0.3621, 0.8872, 0.4849], ["O", 0.8478, 0.4046, 0.7832], ["O", 0.4405, 0.2817, 0.6614], ["O", 0.5376, 0.0131, 0.5149], ["Nb", 0.924, 0.0632, 0.6651], ["O", 0.404, 0.8789, 0.9782], ["Tm", 0.0265, 0.8124, 0.7258], ["O", 0.6176, 0.1053, 0.9837], ["O", 0.1938, 0.858, 0.9458], ["O", 0.0547, 0.968, 0.684], ["O", 0.7461, 0.9495, 0.5739], ["Tm", 0.4116, 0.9228, 0.5659], ["Tm", 0.9428, 0.1952, 0.898], ["O", 0.7164, 0.549, 0.9523], ["O", 0.8875, 0.7545, 0.7661], ["O", 0.0315, 0.3133, 0.5832], ["O", 0.2098, 0.2766, 0.5204], ["Tm", 0.1958, 0.5031, 0.7576], ["Tm", 0.7679, 0.6909, 0.9], ["Tm", 0.8979, 0.8626, 0.5554], ["Tm", 0.6966, 0.5216, 0.6326], ["Nb", 0.9111, 0.4235, 0.8388], ["O", 0.4989, 0.6842, 0.956], ["O", 0.758, 0.0584, 0.6555], ["O", 0.6514, 0.2653, 0.5045], ["Nb", 0.0124, 0.0788, 0.7732], ["O", 0.0734, 0.6801, 0.6812], ["O", 0.2788, 0.0829, 0.661], ["O", 0.8569, 0.1923, 0.5407], ["O", 0.3221, 0.3223, 0.7483], ["O", 0.8723, 0.3688, 0.979], ["Tm", 0.3442, 0.2009, 0.6035], ["O", 0.2468, 0.0527, 0.5715], ["O", 0.2645, 0.4198, 0.9441], ["O", 0.9709, 0.764, 0.9448], ["O", 0.6762, 0.0482, 0.8199], ["O", 0.5008, 0.1292, 0.8914], ["O", 0.4905, 0.3743, 0.8709], ["Tm", 0.4149, 0.9597, 0.6795], ["Tm", 0.6805, 0.1093, 0.5474], ["Tm", 0.7214, 0.473, 0.7397], ["O", 0.8796, 0.0631, 0.7357], ["O", 0.7549, 0.7159, 0.6037], ["O", 0.9458, 0.1182, 0.8262], ["Tm", 0.658, 0.6728, 0.5451], ["O", 0.7937, 0.5952, 0.692], ["Tm", 0.8302, 0.9715, 0.855], ["O", 0.0308, 0.196, 0.9578], ["O", 0.9291, 0.8065, 0.8628], ["O", 0.5371, 0.0872, 0.7058], ["O", 0.1221, 0.18, 0.7558], ["Tm", 0.6392, 0.217, 0.8557], ["O", 0.9034, 0.4993, 0.6185], ["O", 0.2127, 0.8794, 0.8601], ["O", 0.9746, 0.2124, 0.6726], ["O", 0.6911, 0.8532, 0.8732], ["O", 0.5533, 0.2332, 0.79], ["O", 0.5257, 0.5446, 0.5985], ["O", 0.5193, 0.9682, 0.6212], ["Tm", 0.1543, 0.9545, 0.6207], ["O", 0.8469, 0.8322, 0.6818], ["Tm", 0.0386, 0.149, 0.5469], ["O", 0.123, 0.6767, 0.8761], ["Tm", 0.2461, 0.6967, 0.6612], ["O", 0.7148, 0.5007, 0.5516], ["Tm", 0.3828, 0.3053, 0.8154], ["O", 0.8608, 0.3828, 0.4813], ["O", 0.5636, 0.4925, 0.6862], ["O", 0.4413, 0.7264, 0.7947], ["Tm", 0.561, 0.3762, 0.5558], ["Tm", 0.3353, 0.0289, 0.866], ["O", 0.6745, 0.8965, 0.7574], ["O", 0.7616, 0.0986, 0.8983], ["O", 0.5246, 0.4757, 0.7708], ["O", 0.2125, 0.331, 0.6339], ["Nb", 0.0724, 0.8481, 0.8984], ["Tm", 0.3499, 0.7649, 0.9151], ["O", 0.1117, 0.4017, 0.7103], ["Tm", 0.179, 0.4185, 0.565], ["Tm", 0.6736, 0.1058, 0.752], ["Tm", 0.0243, 0.3817, 0.6514], ["O", 0.3723, 0.3797, 0.5749], ["O", 0.3978, 0.9735, 0.8033], ["O", 0.2991, 0.0756, 0.94], ["O", 0.4746, 0.5, 0.5076], ["Tm", 0.1906, 0.5015, 0.876], ["O", 0.7967, 0.7663, 0.5068], ["Tm", 0.8614, 0.3826, 0.5585], ["Tm", 0.3802, 0.6137, 0.5543], ["O", 0.0984, 0.1344, 0.474]]}, "definitions": "The barrier for holes is the channel's valence edge less the insulator's, and that for electrons is the insulator's conduction edge less the channel's. By our own rule, the glass's valence edge passes over one filled level for every 20 anions, which in oxides usually puts it 0.2 to 0.7 eV under the highest, and with nitrogen can put it further. Its conduction edge passes over up to as many empty levels that are spread over fewer than ten atoms.", "run_times": ["r²SCAN and HSE06 on the channel's crystal in our DFT code (8 atoms): 44 s on 16 vCPUs (Intel Xeon).", "melt, quench and vibrations of the glass with PET-MAD, 6 runs (99 atoms): 1,556 to 1,687 s each on 4 vCPUs (AMD EPYC).", "r²SCAN relaxation of the glass in our DFT code, 6 runs (99 atoms): 271 to 730 s each on 16 vCPUs (AMD EPYC, Intel Xeon).", "levels of the glass in our DFT code, once with HSE06 and twice with dielectric-dependent PBE0, 6 runs (99 atoms): 265 to 635 s each on 16 vCPUs (AMD EPYC, Intel Xeon).", "melt and quench of the insulator on the channel with PET-MAD, 10 runs (224 atoms): 965 to 1,758 s each on 16 vCPUs (AMD EPYC).", "r²SCAN relaxation of the stack in our DFT code, 10 runs (224 atoms): 332 to 953 s each on 16 vCPUs (AMD EPYC, Intel Xeon)."]}